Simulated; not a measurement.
{"material": "amorphous Al₀.₉Pr₀.₁O₁.₅ on GaN", "family": "amorphous insulators on GaN and silicon carbide", "design": {"channel": "GaN", "host": "Al", "guest": "Pr", "share": 0.1, "nitrogen": 0}, "what": "one periodic stack of amorphous Al₀.₉Pr₀.₁O₁.₅ and GaN(0001), with two interfaces", "formula": "Al45Ga120Pr5H18N120O84", "method": "Quenched from the melt with the learned potential PET-MAD, and partly relaxed in r²SCAN (our DFT code) with the channel's inner planes held. The barriers use this stack's line-up, HSE06 edges for the channel, and dielectric-dependent PBE0 edges for the vibrating glass. The channel is two mirrored halves, whose backs are capped with hydrogen and face each other across a gap.", "check_against_measurements": {"summary": "Barriers for holes were compared with 18 photoemission values from three groups, mostly of simple oxides on GaN. A change of insulator within one group's values was 0.63 eV off, against 1.03 eV for predicting no change, but among the metal oxides alone it was hardly better than predicting no change. Barriers for electrons failed the same check (1.6 eV off, no better than no change), and oxynitrides, the interface's own dipole and the other properties are unchecked.", "properties": {"barrier for holes": {"bar": "missed, with an error in a change of 0.63 eV, where 0.5 was allowed and predicting no change gives 1.03", "least_change_taken_as_resolved": "0.65 eV"}}, "failed": {"barrier for electrons": "an error in a change of 1.63 eV, against a bar of 0.50 and 1.60 for predicting no change"}}, "known_limit": "Against 12 measured cases on GaN and SiC, ten of this method's conduction edges were within about 0.8 eV, as often high as low. MgO's was about 3 eV too low, and that of an oxide of Al and Ti 1.5 eV too high. So a change in the barrier for electrons between insulators was no better than predicting none. Where our DFT code holds a lanthanide's 4f shell in the core, it uses pslibrary's PAW files with an added f projector. That projector was set by agreement with VASP, so a repeat in VASP isn't wholly independent.", "caveats": ["The learned potential treated Pr as La. DFT has Pr with its 4f shell in the core, so the edges leave out any 4f levels.", "By our own rule, a cell is partly crystallised if its cations' strongest Bragg peak is over half a perfect crystal's. Glassy ones have 0.15 to 0.4 of it, and some lie between.", "The hybrid's gaps of these glasses can miss those of real films by about 2 eV either way. Silica's is 9.9 eV against a measured 8.9 (Afanas'ev and Stesmans, 2000), and MgO's barriers on GaN are 2.3 eV for holes and 0.1 for electrons, against a measured 1.2 and 2.8 (Supardan and colleagues, 2019)."], "against_photoemission": "This very pair wasn't compared. In the check's Al₂O₃ on GaN, the insulator's conduction edge over the channel's valence edge is 0.13 eV above the median of 3 series of measurements (whose values span 0.8 eV), and the barrier for holes is within 0.1 eV of the median of 2 series of measurements (whose values span 0.8 eV). This design may miss by another amount.", "quench_ps": 13.8, "partly_crystallised": false, "strongest_bragg_peak_of_the_cations": 0.178, "barriers_ev": {"electrons": 2.289, "holes": 1.545}, "r2scan_gap_at_one_k_point_ev": 2.114, "largest_force_left_ev_angstrom": 0.082, "structure_from_learned_potential": {"lattice_angstrom": [[9.567, 5.524, 0.0], [-9.567, 5.524, 0.0], [0.0, 0.0, 46.929]], "sites_fractional": [["Ga", 0.0029, 0.501, 0.5959], ["Ga", 0.1713, 0.8375, 0.5945], ["Ga", 0.995, 0.9888, 0.6007], ["Ga", 0.1696, 0.334, 0.5958], ["Ga", 0.3359, 0.671, 0.5972], ["Ga", 0.3318, 0.165, 0.6008], ["Ga", 0.5058, 0.5015, 0.5952], ["Ga", 0.6673, 0.8395, 0.5976], ["Ga", 0.4983, 0.0027, 0.5962], ["Ga", 0.667, 0.3333, 0.5977], ["Ga", 0.8369, 0.6627, 0.5948], ["Ga", 0.8325, 0.1683, 0.5988], ["N", 0.1671, 0.6671, 0.5831], ["N", 0.3358, 0.0064, 0.5831], ["N", 0.1612, 0.1598, 0.5862], ["N", 0.3381, 0.5032, 0.5833], ["N", 0.501, 0.8354, 0.5837], ["N", 0.4998, 0.3299, 0.584], ["N", 0.6714, 0.6726, 0.5846], ["N", 0.8379, 0.0043, 0.5855], ["N", 0.6691, 0.1687, 0.584], ["N", 0.8343, 0.4949, 0.5825], ["N", 0.9994, 0.8326, 0.5829], ["N", 0.0001, 0.3307, 0.5842], ["Ga", 0.1667, 0.6665, 0.5418], ["Ga", 0.3342, 0.0021, 0.542], ["Ga", 0.1659, 0.1645, 0.5435], ["Ga", 0.334, 0.5008, 0.542], ["Ga", 0.5001, 0.8334, 0.5422], ["Ga", 0.4995, 0.3314, 0.5426], ["Ga", 0.6673, 0.668, 0.5423], ["Ga", 0.8351, 0.0013, 0.5431], ["Ga", 0.6675, 0.1674, 0.5425], ["Ga", 0.8332, 0.4986, 0.5415], ["Ga", 1.0, 0.8342, 0.5418], ["Ga", 0.9994, 0.3322, 0.5423], ["N", 0.0, 0.5, 0.5289], ["N", 0.1667, 0.8333, 0.5289], ["N", 0.0, 0.0, 0.5289], ["N", 0.1667, 0.3333, 0.5289], ["N", 0.3333, 0.6667, 0.5289], ["N", 0.3333, 0.1667, 0.5289], ["N", 0.5, 0.5, 0.5289], ["N", 0.6667, 0.8333, 0.5289], ["N", 0.5, 0.0, 0.5289], ["N", 0.6667, 0.3333, 0.5289], ["N", 0.8333, 0.6667, 0.5289], ["N", 0.8333, 0.1667, 0.5289], ["Ga", 0.0, 0.5, 0.4872], ["Ga", 0.1667, 0.8333, 0.4872], ["Ga", 0.0, 0.0, 0.4872], ["Ga", 0.1667, 0.3333, 0.4872], ["Ga", 0.3333, 0.6667, 0.4872], ["Ga", 0.3333, 0.1667, 0.4872], ["Ga", 0.5, 0.5, 0.4872], ["Ga", 0.6667, 0.8333, 0.4872], ["Ga", 0.5, 0.0, 0.4872], ["Ga", 0.6667, 0.3333, 0.4872], ["Ga", 0.8333, 0.6667, 0.4872], ["Ga", 0.8333, 0.1667, 0.4872], ["N", 0.1667, 0.6667, 0.4736], ["N", 0.3333, 1.0, 0.4736], ["N", 0.1667, 0.1667, 0.4736], ["N", 0.3333, 0.5, 0.4736], ["N", 0.5, 0.8333, 0.4736], ["N", 0.5, 0.3333, 0.4736], ["N", 0.6667, 0.6667, 0.4736], ["N", 0.8333, 1.0, 0.4736], ["N", 0.6667, 0.1667, 0.4736], ["N", 0.8333, 0.5, 0.4736], ["N", 0.0, 0.8333, 0.4736], ["N", 1.0, 0.3333, 0.4736], ["Ga", 0.1667, 0.6667, 0.4318], ["Ga", 0.3333, 1.0, 0.4318], ["Ga", 0.1667, 0.1667, 0.4318], ["Ga", 0.3333, 0.5, 0.4318], ["Ga", 0.5, 0.8333, 0.4318], ["Ga", 0.5, 0.3333, 0.4318], ["Ga", 0.6667, 0.6667, 0.4318], ["Ga", 0.8333, 1.0, 0.4318], ["Ga", 0.6667, 0.1667, 0.4318], ["Ga", 0.8333, 0.5, 0.4318], ["Ga", 0.0, 0.8333, 0.4318], ["Ga", 1.0, 0.3333, 0.4318], ["N", 0.0, 0.5, 0.4182], ["N", 0.1667, 0.8333, 0.4182], ["N", 0.0, 0.0, 0.4182], ["N", 0.1667, 0.3333, 0.4182], ["N", 0.3333, 0.6667, 0.4182], ["N", 0.3333, 0.1667, 0.4182], ["N", 0.5, 0.5, 0.4182], ["N", 0.6667, 0.8333, 0.4182], ["N", 0.5, 0.0, 0.4182], ["N", 0.6667, 0.3333, 0.4182], ["N", 0.8333, 0.6667, 0.4182], ["N", 0.8333, 0.1667, 0.4182], ["Ga", 0.0, 0.5, 0.3765], ["Ga", 0.1667, 0.8333, 0.3765], ["Ga", 0.0, 0.0, 0.3765], ["Ga", 0.1667, 0.3333, 0.3765], ["Ga", 0.3333, 0.6667, 0.3765], ["Ga", 0.3333, 0.1667, 0.3765], ["Ga", 0.5, 0.5, 0.3765], ["Ga", 0.6667, 0.8333, 0.3765], ["Ga", 0.5, 0.0, 0.3765], ["Ga", 0.6667, 0.3333, 0.3765], ["Ga", 0.8333, 0.6667, 0.3765], ["Ga", 0.8333, 0.1667, 0.3765], ["N", 0.1667, 0.6667, 0.3629], ["N", 0.3333, 1.0, 0.3629], ["N", 0.1667, 0.1667, 0.3629], ["N", 0.3333, 0.5, 0.3629], ["N", 0.5, 0.8333, 0.3629], ["N", 0.5, 0.3333, 0.3629], ["N", 0.6667, 0.6667, 0.3629], ["N", 0.8333, 1.0, 0.3629], ["N", 0.6667, 0.1667, 0.3629], ["N", 0.8333, 0.5, 0.3629], ["N", 0.0, 0.8333, 0.3629], ["N", 1.0, 0.3333, 0.3629], ["H", 0.3333, 1.0, 0.3411], ["H", 0.1667, 0.1667, 0.3411], ["H", 0.3333, 0.5, 0.3411], ["H", 0.5, 0.8333, 0.3411], ["H", 0.6667, 0.6667, 0.3411], ["H", 0.6667, 0.1667, 0.3411], ["H", 0.8333, 0.5, 0.3411], ["H", 0.0, 0.8333, 0.3411], ["H", 1.0, 0.3333, 0.3411], ["Ga", 0.003, 0.4961, 0.9965], ["Ga", 0.1597, 0.8219, 0.0008], ["Ga", 0.0019, 0.9978, 0.9977], ["Ga", 0.1719, 0.3286, 0.003], ["Ga", 0.3299, 0.6628, 0.0002], ["Ga", 0.3399, 0.1654, 0.9998], ["Ga", 0.4984, 0.4949, 0.0018], ["Ga", 0.6665, 0.8264, 0.0001], ["Ga", 0.5005, 0.9971, 0.0027], ["Ga", 0.6694, 0.3324, 0.9991], ["Ga", 0.8314, 0.6623, 0.0005], ["Ga", 0.8352, 0.1599, 0.9989], ["N", 0.1643, 0.6584, 0.014], ["N", 0.3295, 0.9929, 0.0134], ["N", 0.1697, 0.1598, 0.0135], ["N", 0.3346, 0.4996, 0.0144], ["N", 0.5008, 0.8289, 0.014], ["N", 0.5022, 0.3317, 0.0146], ["N", 0.6647, 0.6611, 0.0141], ["N", 0.8331, 0.9937, 0.0127], ["N", 0.6704, 0.1642, 0.0131], ["N", 0.8396, 0.4992, 0.0126], ["N", 0.9969, 0.831, 0.0141], ["N", 0.0007, 0.3283, 0.0129], ["Ga", 0.1657, 0.6649, 0.0552], ["Ga", 0.3321, 0.999, 0.0553], ["Ga", 0.1668, 0.1645, 0.0552], ["Ga", 0.3338, 0.5006, 0.0559], ["Ga", 0.5002, 0.8322, 0.0555], ["Ga", 0.5004, 0.333, 0.0556], ["Ga", 0.6668, 0.6663, 0.0556], ["Ga", 0.8337, 0.9994, 0.0547], ["Ga", 0.6681, 0.1672, 0.0551], ["Ga", 0.8352, 0.5002, 0.0545], ["Ga", 0.9994, 0.8335, 0.0552], ["Ga", 0.9994, 0.3333, 0.0548], ["N", 0.0, 0.5, 0.069], ["N", 0.1667, 0.8333, 0.069], ["N", 0.0, 0.0, 0.069], ["N", 0.1667, 0.3333, 0.069], ["N", 0.3333, 0.6667, 0.069], ["N", 0.3333, 0.1667, 0.069], ["N", 0.5, 0.5, 0.069], ["N", 0.6667, 0.8333, 0.069], ["N", 0.5, 0.0, 0.069], ["N", 0.6667, 0.3333, 0.069], ["N", 0.8333, 0.6667, 0.069], ["N", 0.8333, 0.1667, 0.069], ["Ga", 0.0, 0.5, 0.1107], ["Ga", 0.1667, 0.8333, 0.1107], ["Ga", 0.0, 0.0, 0.1107], ["Ga", 0.1667, 0.3333, 0.1107], ["Ga", 0.3333, 0.6667, 0.1107], ["Ga", 0.3333, 0.1667, 0.1107], ["Ga", 0.5, 0.5, 0.1107], ["Ga", 0.6667, 0.8333, 0.1107], ["Ga", 0.5, 0.0, 0.1107], ["Ga", 0.6667, 0.3333, 0.1107], ["Ga", 0.8333, 0.6667, 0.1107], ["Ga", 0.8333, 0.1667, 0.1107], ["N", 0.1667, 0.6667, 0.1243], ["N", 0.3333, 1.0, 0.1243], ["N", 0.1667, 0.1667, 0.1243], ["N", 0.3333, 0.5, 0.1243], ["N", 0.5, 0.8333, 0.1243], ["N", 0.5, 0.3333, 0.1243], ["N", 0.6667, 0.6667, 0.1243], ["N", 0.8333, 1.0, 0.1243], ["N", 0.6667, 0.1667, 0.1243], ["N", 0.8333, 0.5, 0.1243], ["N", 0.0, 0.8333, 0.1243], ["N", 1.0, 0.3333, 0.1243], ["Ga", 0.1667, 0.6667, 0.166], ["Ga", 0.3333, 1.0, 0.166], ["Ga", 0.1667, 0.1667, 0.166], ["Ga", 0.3333, 0.5, 0.166], ["Ga", 0.5, 0.8333, 0.166], ["Ga", 0.5, 0.3333, 0.166], ["Ga", 0.6667, 0.6667, 0.166], ["Ga", 0.8333, 1.0, 0.166], ["Ga", 0.6667, 0.1667, 0.166], ["Ga", 0.8333, 0.5, 0.166], ["Ga", 0.0, 0.8333, 0.166], ["Ga", 1.0, 0.3333, 0.166], ["N", 0.0, 0.5, 0.1797], ["N", 0.1667, 0.8333, 0.1797], ["N", 0.0, 0.0, 0.1797], ["N", 0.1667, 0.3333, 0.1797], ["N", 0.3333, 0.6667, 0.1797], ["N", 0.3333, 0.1667, 0.1797], ["N", 0.5, 0.5, 0.1797], ["N", 0.6667, 0.8333, 0.1797], ["N", 0.5, 0.0, 0.1797], ["N", 0.6667, 0.3333, 0.1797], ["N", 0.8333, 0.6667, 0.1797], ["N", 0.8333, 0.1667, 0.1797], ["Ga", 0.0, 0.5, 0.2214], ["Ga", 0.1667, 0.8333, 0.2214], ["Ga", 0.0, 0.0, 0.2214], ["Ga", 0.1667, 0.3333, 0.2214], ["Ga", 0.3333, 0.6667, 0.2214], ["Ga", 0.3333, 0.1667, 0.2214], ["Ga", 0.5, 0.5, 0.2214], ["Ga", 0.6667, 0.8333, 0.2214], ["Ga", 0.5, 0.0, 0.2214], ["Ga", 0.6667, 0.3333, 0.2214], ["Ga", 0.8333, 0.6667, 0.2214], ["Ga", 0.8333, 0.1667, 0.2214], ["N", 0.1667, 0.6667, 0.235], ["N", 0.3333, 1.0, 0.235], ["N", 0.1667, 0.1667, 0.235], ["N", 0.3333, 0.5, 0.235], ["N", 0.5, 0.8333, 0.235], ["N", 0.5, 0.3333, 0.235], ["N", 0.6667, 0.6667, 0.235], ["N", 0.8333, 1.0, 0.235], ["N", 0.6667, 0.1667, 0.235], ["N", 0.8333, 0.5, 0.235], ["N", 0.0, 0.8333, 0.235], ["N", 1.0, 0.3333, 0.235], ["H", 0.3333, 1.0, 0.2567], ["H", 0.1667, 0.1667, 0.2567], ["H", 0.3333, 0.5, 0.2567], ["H", 0.5, 0.8333, 0.2567], ["H", 0.6667, 0.6667, 0.2567], ["H", 0.6667, 0.1667, 0.2567], ["H", 0.8333, 0.5, 0.2567], ["H", 0.0, 0.8333, 0.2567], ["H", 1.0, 0.3333, 0.2567], ["O", 0.0606, 0.965, 0.8724], ["O", 0.7793, 0.9145, 0.6944], ["O", 0.3365, 0.2299, 0.7675], ["O", 0.5375, 0.8279, 0.8067], ["O", 0.3284, 0.6672, 0.8427], ["O", 0.8391, 0.213, 0.7734], ["Al", 0.3542, 0.3593, 0.6477], ["O", 0.0304, 0.4715, 0.9575], ["O", 0.2752, 0.9409, 0.9215], ["O", 0.0647, 0.7277, 0.6772], ["Al", 0.066, 0.83, 0.7853], ["O", 0.3605, 0.3899, 0.8121], ["O", 0.7593, 0.6707, 0.7284], ["O", 0.704, 0.3675, 0.6376], ["Al", 0.5741, 0.0466, 0.8994], ["Al", 0.5689, 0.6973, 0.7945], ["Al", 0.1977, 0.2995, 0.8289], ["O", 0.6029, 0.4347, 0.7854], ["Al", 0.1868, 0.5138, 0.6491], ["O", 0.5091, 0.6727, 0.7069], ["O", 0.6787, 0.3478, 0.9618], ["O", 0.7287, 0.0496, 0.9072], ["Al", 0.7357, 0.3837, 0.7107], ["O", 0.8583, 0.6343, 0.6332], ["O", 0.4922, 0.5007, 0.9611], ["Al", 0.4364, 0.082, 0.8431], ["O", 0.8586, 0.9151, 0.8327], ["Al", 0.3356, 0.4107, 0.9399], ["O", 0.8824, 0.1623, 0.9599], ["O", 0.5507, 0.9388, 0.6829], ["O", 0.1381, 0.2878, 0.7787], ["O", 0.7751, 0.6939, 0.8707], ["Al", 0.6279, 0.5558, 0.8885], ["O", 0.3999, 0.8316, 0.7324], ["O", 0.6859, 0.2135, 0.7173], ["O", 0.017, 0.9518, 0.7784], ["O", 0.5373, 0.1651, 0.9174], ["Pr", 0.29, 0.7038, 0.7827], ["O", 0.9275, 0.6651, 0.7759], ["O", 0.0045, 0.7881, 0.9132], ["O", 0.5231, 0.418, 0.8635], ["Al", 0.0368, 0.3212, 0.9489], ["Al", 0.5299, 0.4319, 0.8232], ["O", 0.0603, 0.4892, 0.7748], ["O", 0.0798, 0.6288, 0.7301], ["Al", 0.6488, 0.637, 0.9437], ["O", 0.0862, 0.3713, 0.8249], ["O", 0.0948, 0.1075, 0.7359], ["Al", 0.6867, 0.516, 0.6524], ["Pr", 0.1732, 0.6704, 0.9216], ["Al", 0.1865, 0.7932, 0.8385], ["O", 0.0932, 0.4852, 0.8784], ["O", 0.8007, 0.1791, 0.6408], ["O", 0.261, 0.4818, 0.9177], ["O", 0.6319, 0.7989, 0.9599], ["Al", 0.4776, 0.8405, 0.8413], ["Al", 0.3654, 0.279, 0.8799], ["O", 0.1426, 0.1307, 0.8176], ["O", 0.3129, 0.6732, 0.6357], ["O", 0.8129, 0.6934, 0.9613], ["O", 0.0141, 0.4679, 0.6359], ["Al", 0.1499, 0.5368, 0.8434], ["Al", 0.4954, 0.2436, 0.7823], ["Al", 0.5589, 0.8609, 0.7149], ["Al", 0.6454, 0.8503, 0.8998], ["Al", 0.1443, 0.3713, 0.8919], ["Al", 0.1415, 0.1282, 0.7752], ["O", 0.6606, 0.4946, 0.9198], ["O", 0.3465, 0.4075, 0.6819], ["Al", 0.5576, 0.3246, 0.9361], ["O", 0.1937, 0.5454, 0.6866], ["O", 0.9472, 0.9114, 0.6404], ["O", 0.226, 0.307, 0.8674], ["O", 0.831, 0.9063, 0.91], ["O", 0.5234, 0.4805, 0.6342], ["Al", 0.4068, 0.0536, 0.9432], ["O", 0.3308, 0.0247, 0.7115], ["O", 0.609, 0.8239, 0.8629], ["O", 0.3335, 0.6859, 0.9608], ["O", 0.7863, 0.4609, 0.7445], ["O", 0.1038, 0.7724, 0.9638], ["Al", 0.0321, 0.9731, 0.8344], ["Al", 0.6938, 0.1389, 0.7501], ["Al", 0.0507, 0.5844, 0.6958], ["O", 0.189, 0.3269, 0.9634], ["O", 0.3925, 0.1812, 0.9617], ["O", 0.3247, 0.1941, 0.6393], ["Al", 0.3336, 0.5245, 0.7056], ["O", 0.4892, 0.9771, 0.9629], ["Al", 0.7455, 0.5926, 0.7636], ["O", 0.1692, 0.8676, 0.6323], ["O", 0.8835, 0.4346, 0.6859], ["O", 0.4126, 0.5873, 0.7766], ["O", 0.7133, 0.7297, 0.7752], ["Al", 0.0033, 0.3241, 0.7879], ["O", 0.2288, 0.8797, 0.7687], ["O", 0.0196, 0.2376, 0.9145], ["O", 0.5376, 0.026, 0.8627], ["O", 0.7133, 0.6803, 0.6668], ["O", 0.3103, 0.4193, 0.7348], ["O", 0.3344, 0.109, 0.8701], ["Al", 0.9623, 0.5466, 0.7569], ["Pr", 0.3241, 0.8913, 0.6721], ["Al", 0.6437, 0.0147, 0.6521], ["O", 0.6388, 0.4517, 0.6903], ["Al", 0.4913, 0.8261, 0.95], ["O", 0.0024, 0.9821, 0.9584], ["Al", 0.8468, 0.3537, 0.6519], ["O", 0.672, 0.9723, 0.7416], ["O", 0.5181, 0.1152, 0.7633], ["Al", 0.9867, 0.82, 0.9492], ["Al", 0.3674, 0.9667, 0.7436], ["O", 0.589, 0.6696, 0.9099], ["O", 0.105, 0.6348, 0.8211], ["Pr", 0.8523, 0.9196, 0.742], ["O", 0.6061, 0.6201, 0.8247], ["Al", 0.3253, 0.4035, 0.7726], ["Al", 0.9122, 0.8332, 0.8901], ["Pr", 0.2886, 0.2094, 0.7136], ["Al", 0.0045, 0.7827, 0.6485], ["O", 0.2092, 0.3767, 0.6347], ["Al", 0.7147, 0.7714, 0.8442], ["O", 0.1914, 0.7975, 0.8749], ["O", 0.5025, 0.0145, 0.6348], ["Al", 0.7888, 0.8602, 0.6609], ["O", 0.4942, 0.2306, 0.8203], ["O", 0.6842, 0.8909, 0.6363], ["O", 0.3905, 0.3174, 0.9165], ["O", 0.0889, 0.8594, 0.8225], ["Al", 0.8768, 0.0716, 0.9267], ["O", 0.4891, 0.8585, 0.913], ["Al", 0.1971, 0.9452, 0.8896], ["Al", 0.6446, 0.6237, 0.7011], ["O", 0.3585, 0.9142, 0.8259]]}, "structure_after_r2scan": {"lattice_angstrom": [[9.567, 5.524, 0.0], [-9.567, 5.524, 0.0], [0.0, 0.0, 46.929]], "sites_fractional": [["Ga", 0.004, 0.5017, 0.5965], ["Ga", 0.1741, 0.8395, 0.5939], ["Ga", 0.997, 0.9914, 0.6002], ["Ga", 0.1706, 0.3356, 0.5968], ["Ga", 0.337, 0.6726, 0.5978], ["Ga", 0.3343, 0.1668, 0.6012], ["Ga", 0.5069, 0.5035, 0.5957], ["Ga", 0.6665, 0.8399, 0.597], ["Ga", 0.5054, 0.0052, 0.5991], ["Ga", 0.6688, 0.3351, 0.5986], ["Ga", 0.8382, 0.6647, 0.5948], ["Ga", 0.8327, 0.169, 0.6009], ["N", 0.1677, 0.6678, 0.5831], ["N", 0.3424, 0.0093, 0.5839], ["N", 0.1644, 0.1624, 0.5864], ["N", 0.339, 0.5041, 0.5836], ["N", 0.5008, 0.8373, 0.5836], ["N", 0.5018, 0.3321, 0.5844], ["N", 0.6724, 0.6733, 0.5844], ["N", 0.8392, 0.0064, 0.5856], ["N", 0.6718, 0.1712, 0.5847], ["N", 0.8358, 0.4969, 0.5829], ["N", 0.0008, 0.8341, 0.5827], ["N", 0.0012, 0.3314, 0.5848], ["Ga", 0.1667, 0.6663, 0.5419], ["Ga", 0.3363, 0.0031, 0.5427], ["Ga", 0.1664, 0.1651, 0.5437], ["Ga", 0.3341, 0.501, 0.5423], ["Ga", 0.4996, 0.8341, 0.5425], ["Ga", 0.5, 0.3318, 0.5429], ["Ga", 0.6673, 0.668, 0.5423], ["Ga", 0.8353, 0.0023, 0.5434], ["Ga", 0.6676, 0.1673, 0.5432], ["Ga", 0.8333, 0.4986, 0.5419], ["Ga", 0.9999, 0.8342, 0.5417], ["Ga", 0.9992, 0.3319, 0.5429], ["N", 0.0, 0.5, 0.5289], ["N", 0.1667, 0.8333, 0.5289], ["N", 0.0, 0.0, 0.5289], ["N", 0.1667, 0.3333, 0.5289], ["N", 0.3333, 0.6667, 0.5289], ["N", 0.3333, 0.1667, 0.5289], ["N", 0.5, 0.5, 0.5289], ["N", 0.6667, 0.8333, 0.5289], ["N", 0.5, 0.0, 0.5289], ["N", 0.6667, 0.3333, 0.5289], ["N", 0.8333, 0.6667, 0.5289], ["N", 0.8333, 0.1667, 0.5289], ["Ga", 0.0, 0.5, 0.4872], ["Ga", 0.1667, 0.8333, 0.4872], ["Ga", 0.0, 0.0, 0.4872], ["Ga", 0.1667, 0.3333, 0.4872], ["Ga", 0.3333, 0.6667, 0.4872], ["Ga", 0.3333, 0.1667, 0.4872], ["Ga", 0.5, 0.5, 0.4872], ["Ga", 0.6667, 0.8333, 0.4872], ["Ga", 0.5, 0.0, 0.4872], ["Ga", 0.6667, 0.3333, 0.4872], ["Ga", 0.8333, 0.6667, 0.4872], ["Ga", 0.8333, 0.1667, 0.4872], ["N", 0.1667, 0.6667, 0.4736], ["N", 0.3333, 1.0, 0.4736], ["N", 0.1667, 0.1667, 0.4736], ["N", 0.3333, 0.5, 0.4736], ["N", 0.5, 0.8333, 0.4736], ["N", 0.5, 0.3333, 0.4736], ["N", 0.6667, 0.6667, 0.4736], ["N", 0.8333, 1.0, 0.4736], ["N", 0.6667, 0.1667, 0.4736], ["N", 0.8333, 0.5, 0.4736], ["N", 0.0, 0.8333, 0.4736], ["N", 1.0, 0.3333, 0.4736], ["Ga", 0.1667, 0.6667, 0.4318], ["Ga", 0.3333, 1.0, 0.4318], ["Ga", 0.1667, 0.1667, 0.4318], ["Ga", 0.3333, 0.5, 0.4318], ["Ga", 0.5, 0.8333, 0.4318], ["Ga", 0.5, 0.3333, 0.4318], ["Ga", 0.6667, 0.6667, 0.4318], ["Ga", 0.8333, 1.0, 0.4318], ["Ga", 0.6667, 0.1667, 0.4318], ["Ga", 0.8333, 0.5, 0.4318], ["Ga", 0.0, 0.8333, 0.4318], ["Ga", 1.0, 0.3333, 0.4318], ["N", 0.0, 0.5, 0.4182], ["N", 0.1667, 0.8333, 0.4182], ["N", 0.0, 0.0, 0.4182], ["N", 0.1667, 0.3333, 0.4182], ["N", 0.3333, 0.6667, 0.4182], ["N", 0.3333, 0.1667, 0.4182], ["N", 0.5, 0.5, 0.4182], ["N", 0.6667, 0.8333, 0.4182], ["N", 0.5, 0.0, 0.4182], ["N", 0.6667, 0.3333, 0.4182], ["N", 0.8333, 0.6667, 0.4182], ["N", 0.8333, 0.1667, 0.4182], ["Ga", 0.0, 0.5, 0.3765], ["Ga", 0.1667, 0.8333, 0.3765], ["Ga", 0.0, 0.0, 0.3765], ["Ga", 0.1667, 0.3333, 0.3765], ["Ga", 0.3333, 0.6667, 0.3765], ["Ga", 0.3333, 0.1667, 0.3765], ["Ga", 0.5, 0.5, 0.3765], ["Ga", 0.6667, 0.8333, 0.3765], ["Ga", 0.5, 0.0, 0.3765], ["Ga", 0.6667, 0.3333, 0.3765], ["Ga", 0.8333, 0.6667, 0.3765], ["Ga", 0.8333, 0.1667, 0.3765], ["N", 0.1667, 0.6667, 0.3629], ["N", 0.3333, 1.0, 0.3629], ["N", 0.1667, 0.1667, 0.3629], ["N", 0.3333, 0.5, 0.3629], ["N", 0.5, 0.8333, 0.3629], ["N", 0.5, 0.3333, 0.3629], ["N", 0.6667, 0.6667, 0.3629], ["N", 0.8333, 1.0, 0.3629], ["N", 0.6667, 0.1667, 0.3629], ["N", 0.8333, 0.5, 0.3629], ["N", 0.0, 0.8333, 0.3629], ["N", 1.0, 0.3333, 0.3629], ["H", 0.3333, 1.0, 0.3411], ["H", 0.1667, 0.1667, 0.3411], ["H", 0.3333, 0.5, 0.3411], ["H", 0.5, 0.8333, 0.3411], ["H", 0.6667, 0.6667, 0.3411], ["H", 0.6667, 0.1667, 0.3411], ["H", 0.8333, 0.5, 0.3411], ["H", 0.0, 0.8333, 0.3411], ["H", 1.0, 0.3333, 0.3411], ["Ga", 0.9996, 0.4995, 0.9966], ["Ga", 0.1547, 0.8228, 0.0008], ["Ga", 0.0003, 0.9995, 0.9987], ["Ga", 0.1675, 0.3306, 0.003], ["Ga", 0.3262, 0.6658, 0.0001], ["Ga", 0.3359, 0.169, 0.0001], ["Ga", 0.4944, 0.4974, 0.0018], ["Ga", 0.6627, 0.8297, 0.0001], ["Ga", 0.4964, 0.0005, 0.0028], ["Ga", 0.6656, 0.3356, 0.9989], ["Ga", 0.8267, 0.6646, 0.0007], ["Ga", 0.8327, 0.1627, 0.9985], ["N", 0.1611, 0.6608, 0.0143], ["N", 0.3252, 0.9954, 0.0133], ["N", 0.1672, 0.1636, 0.014], ["N", 0.3308, 0.502, 0.0143], ["N", 0.4972, 0.8323, 0.014], ["N", 0.4991, 0.3346, 0.0147], ["N", 0.6603, 0.6638, 0.0143], ["N", 0.8305, 0.9966, 0.0126], ["N", 0.6679, 0.1673, 0.0128], ["N", 0.8359, 0.5015, 0.0126], ["N", 0.9931, 0.8312, 0.0146], ["N", 0.9972, 0.3307, 0.0129], ["Ga", 0.1653, 0.6652, 0.0552], ["Ga", 0.3312, 0.9992, 0.0552], ["Ga", 0.1667, 0.1653, 0.0554], ["Ga", 0.3334, 0.501, 0.0557], ["Ga", 0.4997, 0.8327, 0.0554], ["Ga", 0.5003, 0.3335, 0.0556], ["Ga", 0.6663, 0.6666, 0.0556], ["Ga", 0.8333, 0.9998, 0.0546], ["Ga", 0.668, 0.1677, 0.0548], ["Ga", 0.8347, 0.5006, 0.0544], ["Ga", 0.999, 0.8333, 0.0554], ["Ga", 0.9989, 0.3336, 0.0547], ["N", 0.0, 0.5, 0.069], ["N", 0.1667, 0.8333, 0.069], ["N", 0.0, 0.0, 0.069], ["N", 0.1667, 0.3333, 0.069], ["N", 0.3333, 0.6667, 0.069], ["N", 0.3333, 0.1667, 0.069], ["N", 0.5, 0.5, 0.069], ["N", 0.6667, 0.8333, 0.069], ["N", 0.5, 0.0, 0.069], ["N", 0.6667, 0.3333, 0.069], ["N", 0.8333, 0.6667, 0.069], ["N", 0.8333, 0.1667, 0.069], ["Ga", 0.0, 0.5, 0.1107], ["Ga", 0.1667, 0.8333, 0.1107], ["Ga", 0.0, 0.0, 0.1107], ["Ga", 0.1667, 0.3333, 0.1107], ["Ga", 0.3333, 0.6667, 0.1107], ["Ga", 0.3333, 0.1667, 0.1107], ["Ga", 0.5, 0.5, 0.1107], ["Ga", 0.6667, 0.8333, 0.1107], ["Ga", 0.5, 0.0, 0.1107], ["Ga", 0.6667, 0.3333, 0.1107], ["Ga", 0.8333, 0.6667, 0.1107], ["Ga", 0.8333, 0.1667, 0.1107], ["N", 0.1667, 0.6667, 0.1243], ["N", 0.3333, 1.0, 0.1243], ["N", 0.1667, 0.1667, 0.1243], ["N", 0.3333, 0.5, 0.1243], ["N", 0.5, 0.8333, 0.1243], ["N", 0.5, 0.3333, 0.1243], ["N", 0.6667, 0.6667, 0.1243], ["N", 0.8333, 1.0, 0.1243], ["N", 0.6667, 0.1667, 0.1243], ["N", 0.8333, 0.5, 0.1243], ["N", 0.0, 0.8333, 0.1243], ["N", 1.0, 0.3333, 0.1243], ["Ga", 0.1667, 0.6667, 0.166], ["Ga", 0.3333, 1.0, 0.166], ["Ga", 0.1667, 0.1667, 0.166], ["Ga", 0.3333, 0.5, 0.166], ["Ga", 0.5, 0.8333, 0.166], ["Ga", 0.5, 0.3333, 0.166], ["Ga", 0.6667, 0.6667, 0.166], ["Ga", 0.8333, 1.0, 0.166], ["Ga", 0.6667, 0.1667, 0.166], ["Ga", 0.8333, 0.5, 0.166], ["Ga", 0.0, 0.8333, 0.166], ["Ga", 1.0, 0.3333, 0.166], ["N", 0.0, 0.5, 0.1797], ["N", 0.1667, 0.8333, 0.1797], ["N", 0.0, 0.0, 0.1797], ["N", 0.1667, 0.3333, 0.1797], ["N", 0.3333, 0.6667, 0.1797], ["N", 0.3333, 0.1667, 0.1797], ["N", 0.5, 0.5, 0.1797], ["N", 0.6667, 0.8333, 0.1797], ["N", 0.5, 0.0, 0.1797], ["N", 0.6667, 0.3333, 0.1797], ["N", 0.8333, 0.6667, 0.1797], ["N", 0.8333, 0.1667, 0.1797], ["Ga", 0.0, 0.5, 0.2214], ["Ga", 0.1667, 0.8333, 0.2214], ["Ga", 0.0, 0.0, 0.2214], ["Ga", 0.1667, 0.3333, 0.2214], ["Ga", 0.3333, 0.6667, 0.2214], ["Ga", 0.3333, 0.1667, 0.2214], ["Ga", 0.5, 0.5, 0.2214], ["Ga", 0.6667, 0.8333, 0.2214], ["Ga", 0.5, 0.0, 0.2214], ["Ga", 0.6667, 0.3333, 0.2214], ["Ga", 0.8333, 0.6667, 0.2214], ["Ga", 0.8333, 0.1667, 0.2214], ["N", 0.1667, 0.6667, 0.235], ["N", 0.3333, 1.0, 0.235], ["N", 0.1667, 0.1667, 0.235], ["N", 0.3333, 0.5, 0.235], ["N", 0.5, 0.8333, 0.235], ["N", 0.5, 0.3333, 0.235], ["N", 0.6667, 0.6667, 0.235], ["N", 0.8333, 1.0, 0.235], ["N", 0.6667, 0.1667, 0.235], ["N", 0.8333, 0.5, 0.235], ["N", 0.0, 0.8333, 0.235], ["N", 1.0, 0.3333, 0.235], ["H", 0.3333, 1.0, 0.2567], ["H", 0.1667, 0.1667, 0.2567], ["H", 0.3333, 0.5, 0.2567], ["H", 0.5, 0.8333, 0.2567], ["H", 0.6667, 0.6667, 0.2567], ["H", 0.6667, 0.1667, 0.2567], ["H", 0.8333, 0.5, 0.2567], ["H", 0.0, 0.8333, 0.2567], ["H", 1.0, 0.3333, 0.2567], ["O", 0.0487, 0.977, 0.8743], ["O", 0.7822, 0.9757, 0.6838], ["O", 0.313, 0.2326, 0.7677], ["O", 0.5213, 0.8408, 0.8069], ["O", 0.31, 0.6737, 0.8415], ["O", 0.8207, 0.2243, 0.7737], ["Al", 0.358, 0.3641, 0.6488], ["O", 0.0233, 0.4758, 0.9578], ["O", 0.2596, 0.9485, 0.9227], ["O", 0.0749, 0.7408, 0.6766], ["Al", 0.0402, 0.8436, 0.7858], ["O", 0.3442, 0.4004, 0.8123], ["O", 0.7536, 0.6879, 0.7272], ["O", 0.7057, 0.3749, 0.6383], ["Al", 0.556, 0.0523, 0.8983], ["Al", 0.5508, 0.7106, 0.7935], ["Al", 0.1803, 0.3118, 0.8285], ["O", 0.5815, 0.4451, 0.7843], ["Al", 0.1852, 0.5168, 0.6497], ["O", 0.5004, 0.679, 0.7091], ["O", 0.6693, 0.3566, 0.9617], ["O", 0.7121, 0.0589, 0.9053], ["Al", 0.7313, 0.3926, 0.7106], ["O", 0.8571, 0.6429, 0.6338], ["O", 0.4831, 0.5066, 0.9613], ["Al", 0.4193, 0.09, 0.8421], ["O", 0.8425, 0.9322, 0.8359], ["Al", 0.3264, 0.4174, 0.9399], ["O", 0.8764, 0.1681, 0.9591], ["O", 0.5202, 0.9212, 0.6856], ["O", 0.1213, 0.3016, 0.7793], ["O", 0.7603, 0.7054, 0.8712], ["Al", 0.615, 0.565, 0.8886], ["O", 0.3749, 0.8353, 0.7384], ["O", 0.676, 0.2208, 0.7169], ["O", 0.9861, 0.9615, 0.7781], ["O", 0.5245, 0.1712, 0.9175], ["Pr", 0.2698, 0.7173, 0.7856], ["O", 0.9076, 0.6758, 0.7762], ["O", 0.9839, 0.786, 0.9138], ["O", 0.5099, 0.4308, 0.8631], ["Al", 0.034, 0.3292, 0.948], ["Al", 0.5153, 0.4459, 0.8226], ["O", 0.0425, 0.5039, 0.7763], ["O", 0.0628, 0.6375, 0.7301], ["Al", 0.6394, 0.6446, 0.9438], ["O", 0.0662, 0.3814, 0.8257], ["O", 0.0676, 0.1175, 0.7361], ["Al", 0.6896, 0.5259, 0.653], ["Pr", 0.1595, 0.6778, 0.9221], ["Al", 0.162, 0.8055, 0.8391], ["O", 0.0814, 0.499, 0.8795], ["O", 0.8063, 0.1837, 0.6418], ["O", 0.242, 0.4843, 0.9191], ["O", 0.6208, 0.804, 0.9604], ["Al", 0.459, 0.8477, 0.8414], ["Al", 0.3532, 0.2911, 0.8792], ["O", 0.1222, 0.1413, 0.8179], ["O", 0.3115, 0.6734, 0.6359], ["O", 0.8023, 0.6989, 0.9621], ["O", 0.0134, 0.4718, 0.6365], ["Al", 0.1305, 0.5479, 0.844], ["Al", 0.4764, 0.253, 0.782], ["Al", 0.5192, 0.8541, 0.7192], ["Al", 0.6301, 0.8567, 0.8997], ["Al", 0.1322, 0.3828, 0.8914], ["Al", 0.1161, 0.1375, 0.7753], ["O", 0.6501, 0.5034, 0.9197], ["O", 0.3522, 0.4161, 0.683], ["Al", 0.5484, 0.3327, 0.9358], ["O", 0.187, 0.5447, 0.6874], ["O", 0.9538, 0.9184, 0.6401], ["O", 0.2138, 0.3195, 0.8671], ["O", 0.8168, 0.9165, 0.911], ["O", 0.5259, 0.4879, 0.635], ["Al", 0.3963, 0.0607, 0.9434], ["O", 0.3174, 0.0362, 0.7128], ["O", 0.5874, 0.8269, 0.8632], ["O", 0.3241, 0.6928, 0.9611], ["O", 0.7706, 0.4714, 0.7445], ["O", 0.0901, 0.7659, 0.9642], ["Al", 0.0152, 0.9885, 0.8364], ["Al", 0.677, 0.1465, 0.7501], ["Al", 0.0502, 0.5942, 0.6958], ["O", 0.1814, 0.3288, 0.9635], ["O", 0.3855, 0.1904, 0.9619], ["O", 0.3306, 0.1981, 0.6402], ["Al", 0.3267, 0.5292, 0.706], ["O", 0.4795, 0.9836, 0.9631], ["Al", 0.7286, 0.6051, 0.7629], ["O", 0.1711, 0.8756, 0.6311], ["O", 0.8807, 0.4437, 0.6862], ["O", 0.3903, 0.5988, 0.7772], ["O", 0.6921, 0.7415, 0.7731], ["Al", 0.985, 0.3372, 0.7882], ["O", 0.204, 0.8935, 0.77], ["O", 0.0065, 0.2463, 0.9133], ["O", 0.5171, 0.0297, 0.8619], ["O", 0.7161, 0.6947, 0.6685], ["O", 0.3014, 0.4262, 0.7354], ["O", 0.3229, 0.1205, 0.8701], ["Al", 0.9466, 0.56, 0.7571], ["Pr", 0.3304, 0.9311, 0.6702], ["Al", 0.6572, 0.0045, 0.6595], ["O", 0.6357, 0.4609, 0.6903], ["Al", 0.4809, 0.8323, 0.9501], ["O", 0.0102, 0.9845, 0.9604], ["Al", 0.8457, 0.3556, 0.6527], ["O", 0.6549, 0.9775, 0.741], ["O", 0.5012, 0.1249, 0.7633], ["Al", 0.9777, 0.8207, 0.9497], ["Al", 0.344, 0.9753, 0.7455], ["O", 0.5753, 0.677, 0.9106], ["O", 0.079, 0.6442, 0.8233], ["Pr", 0.8347, 0.9288, 0.7393], ["O", 0.5932, 0.6341, 0.8236], ["Al", 0.309, 0.4158, 0.7733], ["Al", 0.8985, 0.8419, 0.8911], ["Pr", 0.268, 0.2158, 0.715], ["Al", 0.0089, 0.7889, 0.6479], ["O", 0.2109, 0.3788, 0.6358], ["Al", 0.6982, 0.7817, 0.8444], ["O", 0.1797, 0.8109, 0.8754], ["O", 0.5218, 0.0206, 0.6376], ["Al", 0.793, 0.87, 0.6583], ["O", 0.4783, 0.2404, 0.82], ["O", 0.6756, 0.8828, 0.6349], ["O", 0.3806, 0.3269, 0.916], ["O", 0.0644, 0.8717, 0.8231], ["Al", 0.8589, 0.0863, 0.9243], ["O", 0.4753, 0.866, 0.9133], ["Al", 0.1891, 0.9594, 0.8902], ["Al", 0.6315, 0.6235, 0.701], ["O", 0.3344, 0.9205, 0.8257]]}, "definitions": "The barrier for holes is the channel's valence edge less the insulator's, and that for electrons is the insulator's conduction edge less the channel's. By our own rule, the glass's valence edge passes over one filled level for every 20 anions, which in oxides usually puts it 0.2 to 0.7 eV under the highest, and with nitrogen can put it further. Its conduction edge passes over up to as many empty levels that are spread over fewer than ten atoms.", "run_times": ["r²SCAN and HSE06 on the channel's crystal in our DFT code (4 atoms): 11 s on 16 vCPUs (Intel Xeon).", "melt, quench and vibrations of the glass with PET-MAD, 6 runs (120 atoms): 2,309 to 3,077 s each on 4 vCPUs (AMD EPYC).", "r²SCAN relaxation of the glass in our DFT code, 6 runs (120 atoms): 86 to 641 s each on 16 vCPUs (AMD EPYC, Intel Xeon).", "levels of the glass in our DFT code, once with HSE06 and twice with dielectric-dependent PBE0, 6 runs (120 atoms): 146 to 392 s each on 16 vCPUs (AMD EPYC, Intel Xeon).", "melt and quench of the insulator on the channel with PET-MAD, 10 runs (302 atoms): 837 to 2,326 s each on 16 vCPUs (AMD EPYC, Intel Xeon).", "r²SCAN relaxation of the stack in our DFT code, 10 runs (392 atoms): 402 to 1,560 s each on 16 vCPUs (AMD EPYC, Intel Xeon)."]}